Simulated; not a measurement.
{"formula": "YCoGa4", "space_group": "Cmcm", "property": "optical response and colour of a metal", "method": {"name": "r²SCAN", "program": "dft", "known_error": "In our tests on 21 metals, its reflectance near 633 nm missed the measured one by 4 percentage points in the median, but by 19 to 28 in copper, TiN and AuAl₂, and in an earlier test by 38 in VN."}, "notes": ["The spectrum is that of independent particles, without local fields or spin–orbit coupling. The free electrons' damping isn't calculated, but taken as 0.1 eV. The transitions between bands are smeared by 0.1 eV, and their lifetimes, which would smooth peaks and dips, are left out.", "A reflectance is a flat surface's at normal incidence, and the colour is that of its mirror reflection in daylight. They and ε are means over polarisations. The film is free-standing and has that mean ε, and the sunlight is AM1.5G. The sphere is far smaller than the wavelength, and a value for a range is a mean over photon energy.", "The lowest plasmon is taken as the first energy at which ε₁ rises through zero with an ε₂ under 2, or under 5 if that zero is sharp. The strongest peak of energy loss can lie far higher. Over 8 eV ε₁ often grazes zero, so the plasmon can be many eV wide, and another zero could have counted. Its energy hasn't been tested against measurement.", "The remaining notes are on the crystal's structure and ground state.", "r²SCAN puts the magnetic metals Cr, Fe and Co too low in energy beside many of their compounds, so one that has been made can seem unstable, most of all where that element is among its competing phases."], "structure": {"cell": {"a": 4.059, "b": 15.399, "c": 6.42}, "sites": [["Y", "4c", 0, 0.381, 0.25], ["Co", "4c", 0, 0.7231, 0.25], ["Ga", "4a", 0, 0, 0], ["Ga", "4c", 0, 0.5738, 0.25], ["Ga", "8f", 0, 0.1886, 0.0513]], "relaxed_in": "r²SCAN", "starting_structure": "a calculated one from the Alexandria database"}, "values": {"unscreened_plasma_energy_of_free_electrons_eV": 4.49, "least_unscreened_plasma_energy_over_polarisations_eV": 2.99, "polarisation_of_plasmon_and_onset": "along a", "lowest_plasmon_eV": 14.61, "interband_onset_eV": null, "reflectance_percent": {"450 nm": 58, "550 nm": 58, "633 nm": 57, "650 nm": 57}, "permittivity_at_633_nm": {"ε1": 1.8, "ε2": 25}, "interband_ε2": {"0.5 eV": 48, "0.75 eV": 54, "1 eV": 40, "1.25 eV": 34, "1.5 eV": 27, "2 eV": 24, "3 eV": 19, "5 eV": 8.9}, "colour_CIELAB": {"L*": 80, "a*": -1, "b*": 0, "C*": 1}, "sunlight_absorbed_by_an_opaque_piece_percent": 38, "daylight_through_a_10_nm_film_percent": 17, "width_of_hyperbolic_range_eV": 0.0, "absorption_of_a_small_sphere_in_water_um2_per_um3": {"400 to 700 nm": 12, "700 to 1350 nm": 4.4}, "mean_interband_ε2_from_800_to_2500_nm": 41}, "ground_state": {"method": "r²SCAN", "program": "dft", "energy_above_hull_meV_per_atom": 18, "magnetic_order": "none"}, "notes_on_the_results": {"notes": ["The free electrons' plasma energy is 4.49 eV (5.7 along a, 3.0 along b and 4.4 along c). The plasmon is given for light polarised along a, where the crystal conducts best. That polarisation's ε₁ first rises through zero at 2.07 eV, but with an ε₂ of 18 that is too damped to count as a plasmon. The lowest zero that is sharp, or has little loss, is the plasmon at 14.61 eV.", "For light polarised along a, the ε₂ of the transitions between bands is already over 1 at 0.3 eV, the lowest energy that is looked at, so no onset is given. A clear window, in which it stays under 1 just above the plasmon, is looked for only where the plasmon lies under 5 eV.", "At 633 nm, by axis, ε is −2.3 + 19i along a, 9.1 + 28i along b and −1.6 + 27i along c. Depending on the polarisation, it reflects 55% along a, 55% along b and 60% along c, a contrast of 5 points.", "The absorption of a small sphere of it in water has no strong, clear peak between 0.5 and 5 eV, but rises to 60 μm² per μm³ by 5 eV. The sphere's plasmon needs ε₁ near −3.5 and a small ε₂.", "From 0.40 eV to 2.46 eV, ε₁ is negative for one polarisation and positive for another. But to count as hyperbolic it has to be larger in size than ε₂ in both, and no such range is 0.05 eV wide. Within that stretch it comes nearest at 0.59 eV, where ε is −58 + 62i along a, 27 + 55i along b and −15 + 66i along c."]}, "run_times": {"this_property": ["r²SCAN single point with independent-particle optics (12 atoms, 360 k-points, 180-point k-mesh for the optics, 162 bands, k·p interpolation between the k-points): 2.9 min on 4 vCPUs (AMD EPYC)."]}}